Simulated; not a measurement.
{"formula": "NiRhP", "space_group": "P4/nmm", "property": "dilute substitutional solute", "of": {"solute": "Sn"}, "method": {"name": "r²SCAN supercell, relaxed in a fixed cell and corrected for its strain", "program": "dft", "known_error": "In pure non-magnetic metals, plain r²SCAN missed 22 measured heats of solution by 0.13 eV on average and up to 0.5, 32 changes of volume by 0.6 Å³ and up to 3.8, with transition metals' the worst, and 18 bindings with a vacancy by 0.07 eV and up to 0.2, and all three heats at saturation were 0.3 to 0.7 eV too high; no compound was checked."}, "notes": ["One atom of Sn took the place of one of P or Rh or Ni in a supercell of 60 atoms that repeats every 9.7 Å, and the atoms were relaxed in the fixed cell. Each of three unlike sites was calculated."], "caution": "Some of these results are doubtful; see the notes after them.", "structure": {"origin_choice": 2, "cell": {"a": 3.491, "c": 5.833}, "sites": [["Ni", "2a", 0.75, 0.25, 0], ["Rh", "2c", 0.25, 0.25, 0.3682], ["P", "2c", 0.25, 0.25, 0.753]], "relaxed_in": "r²SCAN", "starting_structure": "a calculated one from the Materials Project"}, "values": {"replaces": "P", "heat_of_solution_from_its_element_eV": 0.41, "chemical_potential_of_the_replaced_atom_for_that_heat_from_its_element_eV": -1.65, "heat_of_solution_at_saturation_eV": 0.98, "change_of_volume_Å3_per_solute_atom": 10.5}, "ground_state": {"method": "r²SCAN", "program": "dft", "energy_above_hull_meV_per_atom": 0, "magnetic_order": "none"}, "notes_on_the_results": {"notes": ["Its heat of solution on P is 0.41 eV, counted from grey Sn (space group Fd-3m). That is for the growth of the host that favours the solute most, with a chemical potential, counted from the element at 0 K, of −1.65 eV for P, in equilibrium with solid Rh₂P from the Materials Project and solid Ni₃P from the Materials Project. The heat would be 3.84 eV on Rh and 4.60 eV on Ni, in the growth that favours each. So those differences needn't be site preferences. The Sn prefers the site of P to that of Rh by 4.04 eV where the host is grown poorest in P, the site of P to that of Rh by 2.37 eV where it is poorest in Rh, and the site of P to that of Rh by 2.52 eV where it is poorest in Ni. At saturation the heat on P is 0.98 eV, with chemical potentials, counted from the elements at 0 K, of −0.50 eV for Sn and −1.58 eV for P, in equilibrium with solid Rh₂P from the Materials Project, solid RhSn (structure by analogy) and solid Ni₅SnP (structure by analogy). That heat depends on how stable solid RhSn and solid Ni₅SnP really are, for which only a predicted structure was used. The higher the heat at saturation, the less dissolves. r²SCAN puts grey tin about 0.1 eV too low beside the metal, which raises a heat that is counted from it.", "With the Sn on P, relaxing moves the nearest atoms: 5 Rh by 0.10 to 0.26 Å outwards; 4 Ni by 0.14 Å outwards. The Sn ends 0.06 Å off the site, and as nearest neighbours has 4 Ni at 2.45 Å and 5 Rh at 2.45 to 2.65 Å. By the cell's stress and the host's bulk modulus, each atom of Sn would swell the crystal by 10.5 Å³, or 88% of a mean atom's volume. For the fixed cell's strain, 0.08 eV has been taken off its energy there. For a large misfit, larger cells changed the heats by up to 0.2 eV in our three tests, and may change them by more. This state has no moments, and no run started with one on the solute.", "On Rh the Sn would change the volume by +13.3 Å³, and has 5 P at 2.53 to 2.73 Å, 4 Ni at 2.75 Å and 4 Rh at 2.90 Å.", "With the Sn on Ni, a check fails. It seems to shift the Fermi level of so small a supercell, which can make its energy far too high. That bears only on a much dearer site's figure.", "No site between the atoms was calculated. Each cell was relaxed again after the Sn had been pushed 0.3 Å off its place, so that no symmetry could hold it. That gained no more than 0.02 eV. A lower form may still have been missed. Zero-point motion and the entropy of vibrations are left out."]}, "run_times": {"this_property": ["Choice of a supercell: 3 s on 16 vCPUs (AMD EPYC).", "r²SCAN single point, 3 runs (6 atoms, 1,920 k-points): 15 to 18 s each on 4 vCPUs (AMD EPYC), summing to 49 s.", "r²SCAN single point, 6 runs (60 atoms): from 50 s (3×3×3 k-mesh, spin-polarised) to 1.7 min (192 k-points) on 16 vCPUs (AMD EPYC), summing to 7.6 min.", "r²SCAN relaxation in a fixed cell, 9 runs (60 atoms, 3×3×3 k-mesh): from 27 s to 87 s (both of those: 5 steps) on 16 vCPUs (AMD EPYC), summing to 7.8 min.", "Together these used 4.2 vCPU-hours.", "Its runs, timed or not, include those on the perfect crystal, but not any shared ones behind its elements' energies and its competing phases."]}}